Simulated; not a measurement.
{"formula": "Tm3Pt4", "space_group": "R-3", "property": "relaxed structure and formation energy", "method": {"name": "r²SCAN", "program": "our DFT code", "known_error": "On compounds of trivalent lanthanides with 4f in the core in our tests, it missed measured volumes by 1.5% and five formation enthalpies by 0.1 eV per atom on average. Its competing phases and elements may have used one too. Put on one zero, their energies agreed within 0.13 meV per atom in nine of ten, but about one magnetic run in fifty ended in another state."}, "notes": ["A learned potential took the relaxation's first steps, and DFT finished it. No distortion of lower symmetry was looked for, except any that an order of spins or orbitals brings, so the crystal may be unstable against one.", "The values with spin–orbit coupling rest on a further run, with no atom moved. All the others leave it out. In our tests on six compounds, our DFT code and VASP differed by 0.01 eV per atom on average in the coupling's effect on the formation energy. The coupling's change in the states at the Fermi level is from a coarse mesh of k-points, which in our tests left it up to 0.06 per eV per atom off.", "The hull is built from a list of measured and predicted phases of these elements, in the same method. Most of those were relaxed by a learned potential and then loosely by DFT, which in a few left the potential's cell as it was.", "The states at the Fermi level are averaged over about 0.1 eV.", "A label such as Pt1 counts that element's sites, in the structure's order.", "The formation energy is relative to hcp Tm (taken without spin, though weak 5d moments would lower it by about 25 meV per atom) and fcc Pt.", "Our list of phases has no other structure of this formula, so none was compared.", "Tm is calculated as trivalent, with its 4f electrons held in the core, so their moment and levels are left out. Its PAW file is pslibrary's, regenerated with an added f projector that was set by agreement with VASP.", "Holding 4f in the core leaves false steps in formation energy from one lanthanide to the next. The energy above the hull mostly cancels these steps. A frozen 4f shell overstates the lanthanides' contraction. In our r²SCAN tests against measured cells, insulators' volumes were typically 2% too large with Pr or Nd and 1 to 2% too small with Dy to Tm, against 0.5% too large with Y, La or Lu.", "Its values with spin–orbit coupling are our DFT code's without it, plus the changes that VASP finds in r²SCAN, since our DFT code can't add it with our PAW files that hold 4f electrons in the core."], "values": {"formation_energy_eV_per_atom": -1.398, "energy_above_hull_meV_per_atom": 0, "band_gap_eV": 0.0, "states_at_fermi_level_per_eV_per_atom": 0.32, "unenhanced_sommerfeld_coefficient_mJ_per_K2_per_mol_of_atoms": 0.77, "density_g_per_cm3": 15.65, "volume_Å3_per_atom": 19.51, "magnetic_order_without_4f_moments": "none", "formation_energy_with_spin_orbit_eV_per_atom": -1.368, "band_gap_with_spin_orbit_eV": 0.0, "states_at_fermi_level_with_spin_orbit_per_eV_per_atom": 0.35, "dimensions_of_bonding": 3, "is_polar": false, "nearest_neighbours_Å": {"Tm–Pt": 2.81, "Pt–Pt": 2.82}, "neighbours": {"Tm": "9 Pt at 2.81 to 3.26 Å and 3 Tm (1 at 3.39 and 2 at 3.66 Å)", "Pt1": "2 Pt at 2.82 Å and 6 Tm at 2.83 Å", "Pt2": "8 Pt (2 at 2.82 and 6 at 3.45 Å) and 6 Tm at 2.91 Å", "Pt3": "7 Tm at 2.81 to 3.26 Å and 4 Pt (1 at 2.88, 2 at 2.92 and 1 at 3.45 Å)"}, "lowest_mixture_of_other_formulas": [{"formula": "Tm3Pt5", "space_group": "Cmcm", "share_of_atoms": 0.571, "formation_energy_eV_per_atom": -1.338, "structure_is_from": "Alexandria"}, {"formula": "TmPt", "space_group": "Pnma", "share_of_atoms": 0.429, "formation_energy_eV_per_atom": -1.453, "structure_is_from": "the Materials Project"}], "energy_above_that_mixture_meV_per_atom": -10}, "structure": {"cell": {"a": 12.943, "c": 5.647}, "sites": [["Tm", "18f", 0.0416, 0.2103, 0.237], ["Pt", "3a", 0, 0, 0], ["Pt", "3b", 0, 0, 0.5], ["Pt", "18f", 0.052, 0.2703, 0.7198]], "relaxed_in": "r²SCAN", "before_relaxation": {"source": "a calculated one from the Materials Project", "space_group": "R-3", "cell": {"a": 12.96, "c": 5.655}, "sites": [["Tm", "18f", 0.0418, 0.2103, 0.2367], ["Pt", "3a", 0, 0, 0], ["Pt", "3b", 0, 0, 0.5], ["Pt", "18f", 0.0524, 0.2707, 0.7192]]}}, "notes_on_the_results": {"notes": ["The relaxed crystal is itself among the listed phases, one from the Materials Project, and the Materials Project or the COD lists a sample in its space group.", "No lower state came from starting with parallel spins."]}, "run_times": {"relaxation_and_ground_state": ["The learned potential PET-OMat, first guess at the structure, which DFT may not use (14 atoms): 13 s on 4 vCPUs (AMD EPYC).", "Our DFT code, r²SCAN single point, 2 runs (14 atoms): 16 s (135 k-points, light settings) and 23 s (36 k-points, spin-polarised) on 4 vCPUs (AMD EPYC).", "Our DFT code, r²SCAN single point, 3 runs (14 atoms): from 10 s to 14 s (both of those: 135 k-points, spin-polarised, light settings) on 16 vCPUs (AMD EPYC), summing to 38 s.", "Our DFT code, r²SCAN relaxation (14 atoms, 135 k-points, 5 steps): 18 s on 16 vCPUs (AMD EPYC).", "Our DFT code, r²SCAN single point with band energies (14 atoms, 175 k-points, bands at 156 k-points): 19 s on 16 vCPUs (AMD EPYC)."]}}